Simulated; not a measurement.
{"formula": "CaBiCrO5", "space_group": "P2_1/c", "property": "band gap and magnetic moments under pressure", "method": {"name": "r²SCAN+U (U = 1 eV on Cr), from cells of slightly less and more volume with the shape and atoms relaxed, at 0 K", "program": "dft", "known_error": "In our tests of r²SCAN on nine mostly stiff crystals without moments, the gap's dE/d ln V was on average 1.0 eV from the measured one and its dE/dP 7 meV per GPa, though a soft crystal's error per GPa can be many times that, and those tests say nothing of a magnet's slopes."}, "notes": ["The slopes leave out spin–orbit coupling, which can change them.", "The remaining notes are on the crystal's structure and ground state.", "r²SCAN+U can choose the wrong magnetic order, or give one to a crystal that really has none."], "caution": "Some of these results are doubtful; see the notes after them.", "values": {"gap_slope_with_pressure_meV_per_GPa": -3.6, "gap_slope_with_log_volume_eV": 0.19, "least_direct_gap_slope_with_log_volume_eV": -0.08, "log_moment_slope_with_log_volume": 0.13, "hydrostatic_bulk_modulus_GPa": 54.1}, "structure": {"cell": {"a": 5.691, "b": 11.777, "c": 8.041, "beta": 109.51}, "sites": [["Ca", "4e", 0.0473, 0.092, 0.1887], ["Bi", "4e", 0.4606, 0.093, 0.8289], ["Cr", "4e", 0.3286, 0.6448, 0.0226], ["O", "4e", 0.1931, 0.7254, 0.5064], ["O", "4e", 0.2547, 0.5588, 0.1722], ["O", "4e", 0.2492, 0.5757, 0.8262], ["O", "4e", 0.273, 0.0229, 0.0134], ["O", "4e", 0.3676, 0.178, 0.4074]], "relaxed_in": "r²SCAN+U (U = 1 eV on Cr)", "starting_structure": "a calculated one from the Alexandria database"}, "ground_state": {"method": "r²SCAN+U", "program": "dft", "energy_above_hull_meV_per_atom": 52, "band_gap_eV": 0.54, "band_gap_with_spin_orbit_eV": 0.52, "magnetic_order": "ferromagnetic", "kind_of_order_is_decided_in_this_method": false}, "notes_on_the_results": {"notes": ["With 2% less and more volume (steps of 0.02 in ln V), and the shape and atoms relaxed, in the same magnetic order, the pressure changes by +1.11 and −1.06 GPa, which is a bulk modulus of 54.1 GPa. Each 1% of volume changes a by 0.52%, b by 0.22% and c by 0.27%, and the angles too.", "The r²SCAN+U gap changes by −2 meV when squeezed and by +6 meV when stretched, so dE/d ln V is 0.19 eV and dE/dP is −3.6 meV per GPa. The two sides differ, so that slope is rough.", "The least direct gap changes by +3 meV when squeezed and by 0 meV when stretched, so its dE/d ln V is −0.08 eV and its dE/dP is 1.4 meV per GPa. The two sides differ, so that slope is rough.", "The integral of the spin density's size, which is 0.16 μB per atom, changes by −0.26% when squeezed and by +0.27% when stretched, so d ln m/d ln V is 0.13. The net moment doesn't change.", "A slope of under 1 eV in the volume is within the method's error, so even its sign is unsure.", "The remaining notes are on the crystal's structure and ground state.", "The magnetic order is undecided, since the lowest states are too close to rank with confidence.", "The gap depends on the order: in r²SCAN+U and on the same k-points, another state, with opposed spins and no net moment, has a gap that is 0.07 eV wider.", "The ground state's band edges weren't searched for again with spin–orbit coupling, so its gap with that may be too wide.", "In our tests on oxides of tetravalent or pentavalent Cr, so narrow a gap in r²SCAN with a U was typically a quarter of HSE06's. So it may be several times too narrow, though the only one that we could set against measurement was too wide."]}, "run_times": {"this_property": ["r²SCAN+U relaxation in a fixed cell, 9 runs (32 atoms, 90 k-points, spin-polarised): from 67 s (1 step) to 4.2 min (6 steps) on 16 vCPUs (Intel Xeon), summing to 27 min.", "r²SCAN+U single point with band energies, 3 runs (32 atoms, 90 k-points, bands at 33 k-points, spin-polarised): 39 to 82 s each on 16 vCPUs, summing to 3.0 min.", "Together these used 7.9 vCPU-hours."]}}